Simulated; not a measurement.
{"formula": "Hf3Ti2Rh3", "space_group": "P6_3/mcm", "property": "electric field gradients and quadrupole couplings", "method": {"name": "r²SCAN", "program": "dft", "known_error": "In our tests on 74 crystals, none a known magnet or with a U, 83 quadrupole couplings lay typically 10% from the measured ones, but small ones can be far off, and in four salts with nearly degenerate d orbitals Fe's Mössbauer splittings were mostly 1.6 to 3 times too large."}, "notes": ["The gradients are for atoms at rest. Vzz is the tensor's principal value of largest size. A coupling is the size of eQVzz/h, for the isotope's tabulated quadrupole moment Q (Stone, IAEA, INDC(NDS)-0833, 2021).", "Spin–orbit coupling is left out, which can move the gradients at and beside Hf. In our tests it moved some heavy elements' by next to nothing, and Bi's in Bi₂Se₃ by over half."], "caution": "Some of these results are doubtful; see the notes after them.", "values": {"sites": {"Hf": {"Vzz_1e21_V_per_m2": -6.15, "asymmetry": 0.68, "isotope": "177Hf", "quadrupole_coupling_size_MHz": 501, "highest_NQR_line_MHz": 102}, "Ti": {"Vzz_1e21_V_per_m2": 2.47, "asymmetry": 0.0, "Vzz_axis": "along c (towards a neighbouring Ti)", "isotope": "49Ti", "quadrupole_coupling_size_MHz": 14.8, "highest_NQR_line_MHz": 3.17}, "Rh": {"Vzz_1e21_V_per_m2": -2.75, "asymmetry": 0.06}}}, "structure": {"cell": {"a": 7.845, "c": 5.21}, "sites": [["Hf", "6g", 0.2446, 0, 0.25], ["Ti", "4d", "1/3", "2/3", 0], ["Rh", "6g", 0.5971, 0, 0.25]], "relaxed_in": "r²SCAN", "starting_structure": "a guess, made by putting other elements into another crystal's structure, and relaxing or resizing it with learned potentials"}, "ground_state": {"method": "r²SCAN", "program": "dft", "energy_above_hull_meV_per_atom": 2, "magnetic_order": "antiferromagnetic", "kind_of_order_is_decided_in_this_method": false}, "notes_on_the_results": {"notes": ["At Hf and Rh, a coarser mesh of k-points may change the gradient by up to a quarter, or by 0.04 × 10²¹ V/m² where it is small.", "The gradients are those of the magnetic state, whose order, uneven filling of the orbitals or slight distortion can give a site a gradient or an asymmetry that the structure's symmetry forbids. Where it makes a site's atoms differ, the largest is given. Vzz runs from −6.15 to +5.72 at Hf and from −2.75 to −2.50 at Rh. An NQR line leaves out the hyperfine field of that order, which would split it.", "The remaining notes are on the crystal's structure and ground state.", "The magnetic order is undecided, since the lowest states are too close to rank with confidence. DFT often gives a metal weak moments that the real one lacks, so this one's may not be real.", "In its magnetic order, a distortion shifts atoms by up to 0.01 Å, which is averaged out in the structure that is given."]}, "run_times": {"this_property": ["r²SCAN single point with electric field gradients, 2 runs (32 atoms, spin-polarised): 2.7 min (108 k-points) and 3.6 min (245 k-points) on 16 vCPUs (Intel Xeon)."]}}